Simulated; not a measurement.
{"formula": "Sc2InS", "space_group": "R3m", "property": "optical response and colour of a metal", "method": {"name": "r²SCAN", "program": "dft", "known_error": "In our tests on 21 metals, its reflectance near 633 nm missed the measured one by 4 percentage points in the median, but by 19 to 28 in copper, TiN and AuAl₂, and in an earlier test by 38 in VN."}, "notes": ["The spectrum is that of independent particles, without local fields or spin–orbit coupling. The free electrons' damping isn't calculated, but taken as 0.1 eV. The transitions between bands are smeared by 0.1 eV, and their lifetimes, which would smooth peaks and dips, are left out.", "A reflectance is a flat surface's at normal incidence, and the colour is that of its mirror reflection in daylight. They and ε are means over polarisations. The film is free-standing and has that mean ε, and the sunlight is AM1.5G. The sphere is far smaller than the wavelength, and a value for a range is a mean over photon energy.", "The lowest plasmon is taken as the first energy at which ε₁ rises through zero with an ε₂ under 2, or under 5 if that zero is sharp. The strongest peak of energy loss can lie far higher. Over 8 eV ε₁ often grazes zero, so the plasmon can be many eV wide, and another zero could have counted. Its energy hasn't been tested against measurement."], "caution": "The crystal's structure or ground state is in some doubt; see the notes after the results.", "values": {"unscreened_plasma_energy_of_free_electrons_eV": 3.45, "least_unscreened_plasma_energy_over_polarisations_eV": 2.31, "polarisation_of_plasmon_and_onset": "across c", "lowest_plasmon_eV": 13.19, "interband_onset_eV": null, "reflectance_percent": {"450 nm": 49, "550 nm": 52, "633 nm": 53, "650 nm": 53}, "permittivity_at_633_nm": {"ε1": 0.26, "ε2": 19}, "interband_ε2": {"0.5 eV": 60, "0.75 eV": 31, "1 eV": 17, "1.25 eV": 19, "1.5 eV": 17, "2 eV": 18, "3 eV": 8.9, "5 eV": 7.1}, "colour_CIELAB": {"L*": 77, "a*": 0, "b*": 4, "C*": 4}, "sunlight_absorbed_by_an_opaque_piece_percent": 46, "daylight_through_a_10_nm_film_percent": 28, "width_of_hyperbolic_range_eV": 0.0, "absorption_of_a_small_sphere_in_water_um2_per_um3": {"400 to 700 nm": 20, "700 to 1350 nm": 6.6}, "mean_interband_ε2_from_800_to_2500_nm": 25}, "structure": {"cell": {"a": 3.55, "c": 23.085}, "sites": [["Sc", "3a", 0, 0, 0], ["Sc", "3a", 0, 0, 0.2041], ["In", "3a", 0, 0, 0.4352], ["S", "3a", 0, 0, 0.6031]], "relaxed_in": "r²SCAN", "starting_structure": "a calculated one from the Alexandria database"}, "ground_state": {"method": "r²SCAN", "program": "dft", "energy_above_hull_meV_per_atom": 55, "magnetic_order": "none"}, "notes_on_the_results": {"notes": ["The free electrons' plasma energy is 3.45 eV (3.9 across c and 2.3 along c). The plasmon is given for light polarised across c, where the crystal conducts best. That polarisation's ε₁ first rises through zero at 1.44 eV, but with an ε₂ of 16 that is too damped to count as a plasmon. The lowest zero that is sharp, or has little loss, is the plasmon at 13.19 eV.", "Up to 8 eV, the mean ε₂ of the transitions between bands has local peaks of 6.7 at 5.5 eV and 4.1 at 7.7 eV. For light polarised across c, the ε₂ of the transitions between bands is already over 1 at 0.3 eV, the lowest energy that is looked at, so no onset is given. A clear window, in which it stays under 1 just above the plasmon, is looked for only where the plasmon lies under 5 eV.", "At 633 nm, by axis, ε is −0.89 + 18i across c and 2.6 + 20i along c.", "The absorption of a small sphere of it in water has no strong, clear peak between 0.5 and 5 eV, but rises to 75 μm² per μm³ by 5 eV. The sphere's plasmon needs ε₁ near −3.5 and a small ε₂.", "From 3.76 eV to 4.51 eV, ε₁ is negative for one polarisation and positive for another, and that is the widest of several such stretches. But to count as hyperbolic it has to be larger in size than ε₂ in both, and no such range is 0.05 eV wide. Within that stretch it comes nearest at 4.24 eV, where ε is −1.1 + 7.2i across c and 1.5 + 9.0i along c.", "The remaining notes are on the crystal's structure and ground state.", "Another structure of this formula, one from Alexandria in space group R-3m, lies 32 meV per atom below the crystal."]}, "run_times": {"this_property": ["r²SCAN single point with independent-particle optics (4 atoms, 784 k-points, 35 empty bands): 8.5 min on 4 vCPUs (AMD EPYC)."]}}